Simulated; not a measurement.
{"formula": "Y2IrPd", "space_group": "Fm-3m", "property": "optical response and colour of a metal", "method": {"name": "r²SCAN", "program": "dft", "known_error": "In our tests on 21 metals, its reflectance near 633 nm missed the measured one by 4 percentage points in the median, but by 19 to 28 in copper, TiN and AuAl₂, and in an earlier test by 38 in VN."}, "notes": ["The spectrum is that of independent particles, without local fields or spin–orbit coupling. The free electrons' damping isn't calculated, but taken as 0.1 eV. The transitions between bands are smeared by 0.1 eV, and their lifetimes, which would smooth peaks and dips, are left out.", "A reflectance is a flat surface's at normal incidence, and the colour is that of its mirror reflection in daylight. They and ε are means over polarisations. The film is free-standing and has that mean ε, and the sunlight is AM1.5G. The sphere is far smaller than the wavelength, and a value for a range is a mean over photon energy.", "The lowest plasmon is taken as the first energy at which ε₁ rises through zero with an ε₂ under 2, or under 5 if that zero is sharp. The strongest peak of energy loss can lie far higher. Over 8 eV ε₁ often grazes zero, so the plasmon can be many eV wide, and another zero could have counted. Its energy hasn't been tested against measurement."], "values": {"unscreened_plasma_energy_of_free_electrons_eV": 5.54, "lowest_plasmon_eV": 10.59, "interband_onset_eV": null, "reflectance_percent": {"450 nm": 37, "550 nm": 52, "633 nm": 60, "650 nm": 60}, "permittivity_at_633_nm": {"ε1": -6.9, "ε2": 14}, "interband_ε2": {"0.5 eV": 15, "0.75 eV": 30, "1 eV": 23, "1.25 eV": 22, "1.5 eV": 25, "2 eV": 13, "3 eV": 7.2, "5 eV": 13}, "plasmonic_quality_−ε1/ε2_at_633_nm": 0.48, "colour_CIELAB": {"L*": 78, "a*": 1, "b*": 16, "C*": 16}, "sunlight_absorbed_by_an_opaque_piece_percent": 41, "daylight_through_a_10_nm_film_percent": 38, "absorption_of_a_small_sphere_in_water_um2_per_um3": {"400 to 700 nm": 25, "700 to 1350 nm": 5.9}, "mean_interband_ε2_from_800_to_2500_nm": 24}, "structure": {"cell": {"a": 6.902}, "sites": [["Y", "8c", 0.25, 0.25, 0.25], ["Ir", "4a", 0, 0, 0], ["Pd", "4b", 0.5, 0.5, 0.5]], "relaxed_in": "r²SCAN", "starting_structure": "a calculated one from the Materials Project"}, "ground_state": {"method": "r²SCAN", "program": "dft", "energy_above_hull_meV_per_atom": 0, "magnetic_order": "none"}, "notes_on_the_results": {"notes": ["The mean ε₁ first rises through zero at 2.77 eV, but with an ε₂ of 7.2 that is too damped to count as a plasmon. The lowest zero that is sharp, or has little loss, is the plasmon at 10.59 eV.", "Up to 8 eV, the mean ε₂ of the transitions between bands has local peaks of 30 at 0.8 eV and 13 at 5.0 eV. It is already over 1 at 0.3 eV, the lowest energy that is looked at, so no onset is given. A clear window, in which it stays under 1 just above the plasmon, is looked for only where the plasmon lies under 5 eV.", "Between 0.5 and 5 eV, a small sphere of it in water absorbs with its most prominent peak at 2.72 eV, where its cross-section for each volume is 34 μm² per μm³ and ε is −0.49 + 7.4i. The sphere's plasmon needs ε₁ near −3.5 and a small ε₂."]}, "run_times": {"this_property": ["r²SCAN single point with independent-particle optics (4 atoms, 9×9×9 k-mesh, 45 empty bands, k·p interpolation between the k-points): 87 s on 4 vCPUs (AMD EPYC)."]}}